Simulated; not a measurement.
{"formula": "ZnSnAs2", "space_group": "I-42d", "property": "a calculation that gave no result", "of": "the gap in a hybrid that is tuned to an exact condition in this crystal", "method": {"name": "an optimally tuned hybrid, starting from the crystal as relaxed in r²SCAN+rVV10", "program": "our DFT code", "in_general": "It is a PBE-based variant of Wing et al.'s hybrid (arXiv:2012.03278). Exact exchange has a share 1/ε∞ at long range. At short range it is tuned until removing an electron from a valence Wannier function costs its level's depth. Elements beyond Ni bring spin–orbit coupling. On 16 simple solids' measured cells, ours missed measured gaps by 0.13 eV on average, 0.4 at worst, allowing for omitted zero-point motion. Quantum ESPRESSO's patched development version 8.0dev_s227 gives the energies, Wannier90 the function, pydefect the images' term and our DFT code the bands. Our own scripts find the share and the function's level and spread, and take spin–orbit coupling and off-mesh edges from a simpler hybrid."}, "notes": ["Its times may leave out other runs that it had begun."], "structure": {"cell": {"a": 5.84, "c": 11.715}, "sites": [["Zn", "4a", 0, 0, 0], ["Sn", "4b", 0, 0, 0.5], ["As", "8d", 0.2262, 0.25, 0.125]], "relaxed_in": "r²SCAN+rVV10", "starting_structure": "a measured one from the Crystallography Open Database"}, "notes_on_the_results": {"notes": ["The permittivity in r²SCAN didn't converge, so there is no share of exact exchange to take from it. Its last run gave 13.7 on average, which can't be trusted."]}, "run_times": {"this_calculation": ["Our DFT code, r²SCAN DFPT permittivity and Born charges with their ground state, 2 runs (8 atoms): 29 min (200 k-points, 7,488-point non-uniform k-mesh for the field's response in a reduced basis) and 57 min (800 k-points, 13,600-point non-uniform k-mesh for the field's response in a reduced basis) on 32 vCPUs (AMD EPYC)."]}}